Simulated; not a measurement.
{"formula": "La2TiIr3Ge4", "space_group": "P-4m2", "property": "electric field gradients and quadrupole couplings", "method": {"name": "r²SCAN", "program": "dft", "known_error": "These runs use's own PAW data, which differ from the ground state's."}, "notes": ["The gradients are for atoms at rest. Vzz is the tensor's principal value of largest size. A coupling is the size of eQVzz/h, for the isotope's tabulated quadrupole moment Q (Stone, IAEA, INDC(NDS)-0833, 2021). A site's number counts its element's sites in the structure's order.", "Spin–orbit coupling is left out, which can move the gradients at and beside Ir. In our tests it moved some heavy elements' by next to nothing, and Bi's in Bi₂Se₃ by over half."], "caution": "Some of these results are doubtful; see the notes after them.", "structure": {"cell": {"a": 4.254, "c": 10.615}, "sites": [["La", "2g", 0, 0.5, 0.2588], ["Ti", "1a", 0, 0, 0], ["Ir", "1b", 0.5, 0.5, 0], ["Ir", "2g", 0, 0.5, 0.6215], ["Ge", "1c", 0.5, 0.5, 0.5], ["Ge", "1d", 0, 0, 0.5], ["Ge", "2g", 0, 0.5, 0.8588]], "relaxed_in": "r²SCAN", "starting_structure": "a calculated one from the Alexandria database"}, "values": {"sites": {"La": {"Vzz_1e21_V_per_m2": 4.07, "asymmetry": 0.14, "isotope": "139La", "quadrupole_coupling_size_MHz": 20.3, "highest_NQR_line_MHz": 4.33}, "Ti": {"Vzz_1e21_V_per_m2": 1.83, "asymmetry": 0.0, "isotope": "49Ti", "quadrupole_coupling_size_MHz": 10.9, "highest_NQR_line_MHz": 2.34}, "Ir1": {"Vzz_1e21_V_per_m2": 10.6, "asymmetry": 0.0, "Vzz_axis": "along c", "isotope": "191Ir", "quadrupole_coupling_size_MHz": 209, "highest_NQR_line_MHz": 105}, "Ir2": {"Vzz_1e21_V_per_m2": -8.33, "asymmetry": 0.25, "Vzz_axis": "along c (towards a neighbouring Ge)", "isotope": "191Ir", "quadrupole_coupling_size_MHz": 164, "highest_NQR_line_MHz": 83.0}, "Ge1": {"Vzz_1e21_V_per_m2": -5.46, "asymmetry": 0.0, "isotope": "73Ge", "quadrupole_coupling_size_MHz": 25.9, "highest_NQR_line_MHz": 4.31}, "Ge2": {"Vzz_1e21_V_per_m2": -6.23, "asymmetry": 0.0, "isotope": "73Ge", "quadrupole_coupling_size_MHz": 29.5, "highest_NQR_line_MHz": 4.92}, "Ge3": {"Vzz_1e21_V_per_m2": -4.75, "asymmetry": 0.96, "isotope": "73Ge", "quadrupole_coupling_size_MHz": 22.5, "highest_NQR_line_MHz": 3.46}}}, "ground_state": {"method": "r²SCAN", "program": "dft", "energy_above_hull_meV_per_atom": 74, "magnetic_order": "none"}, "notes_on_the_results": {"notes": ["By Löwdin's projections in the DFT code, Ir1's d orbitals hold 8.05 electrons, and dxy + dx²−y² − (dxz + dyz)/2 − dz² is −0.01, with z along the axis of Vzz; Ir2's d orbitals hold 8.12 electrons, and dxy + dx²−y² − (dxz + dyz)/2 − dz² is −0.05, with z along the axis of Vzz. These counts move charge from anions to cations, so they compare only between sites with like neighbours, and to about 0.03 electron. A positive imbalance makes Vzz more positive, but uneven p orbitals, which aren't counted, often outweigh it.", "The gradient at Ir1 and Ir2 is less sure than the known error says.", "At La, Ti, Ge1, Ge2 and Ge3, a coarser mesh of k-points may change the gradient by up to a quarter, or by 0.04 × 10²¹ V/m² where it is small.", "Where the asymmetry is near 1, Vzz's sign and axis say little."]}, "run_times": {"this_property": ["r²SCAN single point with electric field gradients (10 atoms, 2,000 k-points): 4.5 min on 4 vCPUs (Intel Xeon).", "r²SCAN single point with electric field gradients on a coarser k-mesh as a check (10 atoms, 968 k-points): 85 s on 4 vCPUs (Intel Xeon).", "r²SCAN single point (10 atoms, 432 k-points): 45 s on 4 vCPUs (AMD EPYC).", "Together these used 27 vCPU-minutes."]}}